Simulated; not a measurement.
{"formula": "MgAu6Zn2", "space_group": "P-3m1", "property": "orbital make-up of the electronic states", "method": {"name": "r²SCAN, with Löwdin's projections of the states", "program": "our DFT code", "known_error": "In our tests on 61 crystals, our DFT code and VASP agreed within 0.05 eV on a centre and 1 point on a share nine times in ten, but another choice of orbitals often changes a share by 10 to 60% of itself, and typically moves a centre by 0.1 eV, or by 0.3 for an early metal's d and 0.7 for a metal's p."}, "notes": ["Our DFT code projects the states on free atoms' orbitals, made orthogonal by Löwdin's method, and our own script averages over energy, so counts and shares are approximate.", "A shell's centre is the mean energy of the middle 80% of its filled states, over all its element's atoms, and its marks are the means around their 10% and 90% points. Its count includes its share of the bonds, so a formally empty shell has one too.", "In our tests against measurement (in arXiv:1505.05245 and arXiv:2007.11150), r²SCAN put the d states of Zn and Cd 1.6 to 3.2 eV too high.", "Energies are from the Fermi level, and states are counted down to −12 eV, or −17 for Zn 3d. A shell may have gaps between its marks, so its centre is a mean and needn't be a level. Weight in a distant band can pull a mark far out, and the centre too.", "Densities of states are of both spins, and are converged to about 5%, except beside narrow peaks and in dips. Those at the Fermi level are averaged over about 0.1 eV, so beside a steep edge they take in its tail.", "These states are calculated without spin–orbit coupling, which would split Au 5d."], "caution": "Some of these results are doubtful; see the notes after them.", "structure": {"cell": {"a": 4.544, "c": 8.403}, "sites": [["Mg", "1a", 0, 0, 0], ["Au", "2c", 0, 0, 0.3174], ["Au", "2d", "1/3", "2/3", 0.1021], ["Au", "2d", "1/3", "2/3", 0.4476], ["Zn", "2d", "1/3", "2/3", 0.7744]], "relaxed_in": "r²SCAN", "starting_structure": "a calculated one from the Alexandria database"}, "values": {"filled_shells": {"Au 5d": {"electrons_per_atom": 9.8, "centre_eV": -4.73, "lower_mark_eV": -6.5, "upper_mark_eV": -3.0}, "Zn 3d": {"electrons_per_atom": 10.0, "centre_eV": -7.75, "lower_mark_eV": -7.9, "upper_mark_eV": -6.8}}, "states_at_the_fermi_level_per_eV_per_atom": 0.26, "mean_states_per_eV_per_atom_in_ranges_from_the_fermi_level": {"−1.5 to 0 eV": 0.29, "−0.3 to 0 eV": 0.26, "0 to 0.3 eV": 0.25, "0 to 1.5 eV": 0.24}, "shares_at_the_fermi_level_percent": {"Au 5d": 17, "the rest": 83}, "states_at_the_fermi_level_per_eV_per_atom_of_its_element": {"Au 5d": 0.067, "Zn 3d": 0.006}}, "ground_state": {"method": "r²SCAN", "program": "our DFT code", "energy_above_hull_meV_per_atom": 59, "magnetic_order": "none"}, "notes_on_the_results": {"notes": ["Within 1.5 eV of the Fermi level the density of states, per eV and atom and averaged over about 0.1 eV, is highest (0.34) at −1.20 eV. Within 1.5 eV of the Fermi level it is lowest (0.20) at +0.95 eV.", "The rest of the states lies in shells that aren't named, such as most elements' outer s, or in no orbital, as between the atoms. At the Fermi level it is so large that the named shells are a poor description. Most metals' empty p shells aren't projected on, so their neighbours' counts and shares take in part of that weight."]}, "run_times": {"this_property": ["Our DFT code, r²SCAN single point with density of states (9 atoms, 405 k-points, 2,312-point k-mesh for the density of states): 15 s on 16 vCPUs (AMD EPYC)."]}}